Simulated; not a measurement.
{"series": "On surfaces of ZrF₄, Sn(acac)₂ hands one acac to a metal atom, and leaves with one of the surface's halogen atoms", "what_changes": "the face or the site", "about": "These values are gathered from the members' own records, and the series may have further members that aren't given here. A pair of members is compared in the methods that have both. The methods disagree on it if two put it in opposite orders, each by more than any stated margin, and it's otherwise too close to tell if one is within that margin. Signs are counted likewise. A percentage is null where the mean size is within the margin. Agreement between methods doesn't show that they're right.", "quantities": [{"quantity": "the largest rise on the whole way from the reactants to the products, any desorption included, in eV", "methods_and_checks": ["A model of a step in thermal atomic layer etching. Materials and reagents are varied systematically, so this pair needn't be a known or workable etch. A star marks what is bound to the surface. Each gas is the one written molecule, though some would condense or form dimers, as those of Al and Ga do strongly. Plane-wave PAW DFT on slabs in the DFT code, with no zero-point terms. A learned potential proposed the structures, r²SCAN+rVV10 converged them, and any other method is a single point on those. This sort missed our check against the temperatures at which chlorosilanes begin to exchange Cl for F on fluoride powders, which tests only an order. Over 14 cases, the path's highest point over the free reagent in r²SCAN+rVV10 put 16 of 22 like pairs (73%) in the measured order, where the mark was 75% and chance gives 50%. No other reagent or sort of surface was tested. Si(CH₃)₄, which doesn't react, lay above SiCl₄ on 5 of the 5 fluorides that have both values, where the mark was 5 of 6. No single step's measured barrier was found. RPBE has no dispersion term, so can put a state that dispersion binds, as it does a large adsorbed molecule, far too high. The methods' agreement is therefore also counted without it. A search with twice the effort and another seed led DFT to a highest saddle or a product over 0.1 eV lower in 8 of 28 repeated cases (by up to 1.19 eV), and to another sort of outcome in 3. On bare oxides alone, it found a lower one in 4 of 7. "], "members": [{"member": "β-ZrF₄(-111)", "note": "F* + Sn(acac)₂ → acac* + SnF(acac). acac is acetylacetonate. Sn goes to a terminal F of the same Zr atom. In r²SCAN+rVV10 it is the leaving molecule's desorption (with any later settling of the surface), after the exchange, from the most strongly bound state that was found, into which no path was calculated. Along the path alone it's 1.35 eV. No saddle was found on its path. Its own record lists a doubt.", "r²SCAN+rVV10": 1.5, "HSE06-D3(BJ)": 1.47, "rev-vdW-DF2": 1.23, "RPBE": 0.0, "ωB97M-V": 1.55}, {"member": "β-ZrF₄(100)", "note": "F* + Sn(acac)₂ → acac* + SnF(acac). acac is acetylacetonate. Sn goes to a terminal F of the same Zr atom. In r²SCAN+rVV10 this path's own products lie 0.5 eV above the saddle. It runs up to products 0.1 eV above their lowest form. Its own record lists a doubt. Off the path, the search met a minimum at -2.00 eV in r²SCAN+rVV10, in which bonds have already changed (Sn161–O176 parted). So there may be an easier way, and no value counts from it.", "r²SCAN+rVV10": 1.66, "HSE06-D3(BJ)": 1.57, "rev-vdW-DF2": 1.36, "RPBE": 0.19, "ωB97M-V": 1.71}, {"member": "β-ZrF₄(100) with one added ZrF₄ unit", "note": "F* + Sn(acac)₂ → acac* + SnF(acac). acac is acetylacetonate. Sn goes to a bridging F that isn't bonded to that Zr atom. Its path ends far above the lowest product."}], "agreement": {"margin": 0.03, "all methods but RPBE": {"on_each_member's_sign": {"agree": 2, "disagree": 0}, "on_each_pair's_order": {"agree": 1, "disagree": 0}}, "all methods": {"on_each_member's_sign": {"agree": 1, "disagree": 0, "too_close_to_tell": 1}, "on_each_pair's_order": {"agree": 1, "disagree": 0}}, "HSE06-D3(BJ) against r²SCAN+rVV10": {"on_each_member's_sign": {"agree": 2, "disagree": 0}, "on_each_pair's_order": {"agree": 1, "disagree": 0}, "mean_difference": -0.06, "mean_absolute_difference_as_percent_of_the_mean_size": 3.8, "mean_absolute_difference_in_changes_between_members_as_percent_of_their_mean_size": 37.5}, "rev-vdW-DF2 against r²SCAN+rVV10": {"on_each_member's_sign": {"agree": 2, "disagree": 0}, "on_each_pair's_order": {"agree": 1, "disagree": 0}, "mean_difference": -0.285, "mean_absolute_difference_as_percent_of_the_mean_size": 18.0, "mean_absolute_difference_in_changes_between_members_as_percent_of_their_mean_size": 18.7}, "ωB97M-V against r²SCAN+rVV10": {"on_each_member's_sign": {"agree": 2, "disagree": 0}, "on_each_pair's_order": {"agree": 1, "disagree": 0}, "mean_difference": 0.05, "mean_absolute_difference_as_percent_of_the_mean_size": 3.2, "mean_absolute_difference_in_changes_between_members_as_percent_of_their_mean_size": 0.0}, "RPBE against r²SCAN+rVV10": {"on_each_member's_sign": {"agree": 1, "disagree": 0, "too_close_to_tell": 1}, "on_each_pair's_order": {"agree": 1, "disagree": 0}, "mean_difference": -1.48, "mean_absolute_difference_as_percent_of_the_mean_size": 94.0, "mean_absolute_difference_in_changes_between_members_as_percent_of_their_mean_size": 18.8}}}, {"quantity": "the reaction energy, in eV", "methods_and_checks": ["A model of a step in thermal atomic layer etching. Materials and reagents are varied systematically, so this pair needn't be a known or workable etch. A star marks what is bound to the surface. Each gas is the one written molecule, though some would condense or form dimers, as those of Al and Ga do strongly. Plane-wave PAW DFT on slabs in the DFT code, with no zero-point terms. A learned potential proposed the structures, r²SCAN+rVV10 converged them, and any other method is a single point on those. This sort missed our check against the temperatures at which chlorosilanes begin to exchange Cl for F on fluoride powders, which tests only an order. Over 14 cases, the path's highest point over the free reagent in r²SCAN+rVV10 put 16 of 22 like pairs (73%) in the measured order, where the mark was 75% and chance gives 50%. No other reagent or sort of surface was tested. Si(CH₃)₄, which doesn't react, lay above SiCl₄ on 5 of the 5 fluorides that have both values, where the mark was 5 of 6. No single step's measured barrier was found. RPBE has no dispersion term, so can put a state that dispersion binds, as it does a large adsorbed molecule, far too high. The methods' agreement is therefore also counted without it. A search with twice the effort and another seed led DFT to a highest saddle or a product over 0.1 eV lower in 8 of 28 repeated cases (by up to 1.19 eV), and to another sort of outcome in 3. On bare oxides alone, it found a lower one in 4 of 7. "], "members": [{"member": "β-ZrF₄(-111)", "note": "F* + Sn(acac)₂ → acac* + SnF(acac). acac is acetylacetonate. Its own record lists a doubt.", "r²SCAN+rVV10": -0.63, "HSE06-D3(BJ)": -0.66, "rev-vdW-DF2": -0.51, "RPBE": -0.3, "ωB97M-V": -0.62}, {"member": "β-ZrF₄(100)", "note": "F* + Sn(acac)₂ → acac* + SnF(acac). acac is acetylacetonate. The surface after is in the lowest form that was found with the ligand on that atom, and not the path's own. Its own record lists a doubt.", "r²SCAN+rVV10": -1.32, "rev-vdW-DF2": -1.13, "RPBE": -0.54, "HSE06-D3(BJ)": -1.32, "ωB97M-V": -1.33}, {"member": "β-ZrF₄(100) with one added ZrF₄ unit", "note": "F* + Sn(acac)₂ → acac* + SnF(acac). acac is acetylacetonate. The surfaces before and after are each in the lowest form that was found with the ligand on that atom, and not the path's own. In that form the metal atom has moved by 1.7 Å, and the value includes that. Any moves count from a rebuilt surface, 0.06 eV below the prepared one in r²SCAN+rVV10, in which the Zr atom has 6 F as neighbours. r²SCAN+rVV10 chose those forms, and in rev-vdW-DF2, RPBE and HSE06-D3(BJ) the path's own starting surface is lower. Its own record lists a doubt.", "r²SCAN+rVV10": -1.06, "rev-vdW-DF2": -1.3, "RPBE": -1.89, "HSE06-D3(BJ)": -1.4, "ωB97M-V": -1.04}], "agreement": {"margin": 0.03, "all methods but RPBE": {"on_each_member's_sign": {"agree": 3, "disagree": 0}, "on_each_pair's_order": {"agree": 2, "disagree": 1}}, "all methods": {"on_each_member's_sign": {"agree": 3, "disagree": 0}, "on_each_pair's_order": {"agree": 2, "disagree": 1}}, "HSE06-D3(BJ) against r²SCAN+rVV10": {"on_each_member's_sign": {"agree": 3, "disagree": 0}, "on_each_pair's_order": {"agree": 2, "disagree": 1}, "mean_difference": -0.123, "mean_absolute_difference_as_percent_of_the_mean_size": 12.3, "mean_absolute_difference_in_changes_between_members_as_percent_of_their_mean_size": 49.3}, "rev-vdW-DF2 against r²SCAN+rVV10": {"on_each_member's_sign": {"agree": 3, "disagree": 0}, "on_each_pair's_order": {"agree": 2, "disagree": 1}, "mean_difference": 0.0233, "mean_absolute_difference_as_percent_of_the_mean_size": 18.3, "mean_absolute_difference_in_changes_between_members_as_percent_of_their_mean_size": 62.3}, "ωB97M-V against r²SCAN+rVV10": {"on_each_member's_sign": {"agree": 3, "disagree": 0}, "on_each_pair's_order": {"agree": 3, "disagree": 0}, "mean_difference": 0.00667, "mean_absolute_difference_as_percent_of_the_mean_size": 1.3, "mean_absolute_difference_in_changes_between_members_as_percent_of_their_mean_size": 4.3}, "RPBE against r²SCAN+rVV10": {"on_each_member's_sign": {"agree": 3, "disagree": 0}, "on_each_pair's_order": {"agree": 2, "disagree": 1}, "mean_difference": 0.0933, "mean_absolute_difference_as_percent_of_the_mean_size": 64.5, "mean_absolute_difference_in_changes_between_members_as_percent_of_their_mean_size": 233.3}}}]}